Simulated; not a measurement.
{"formula": "Sr2CaSn2", "space_group": "C2/m", "property": "relaxed structure and formation energy", "method": {"name": "r²SCAN", "program": "dft", "known_error": "On alloys and other crystals with few anions or none in our tests, it missed measured formation enthalpies by 0.05 eV per atom and volumes by 1.5% on average. Its competing phases and elements may have used any of our builds. Put on one zero, their energies agreed within 0.13 meV per atom in nine of ten, but about one magnetic run in fifty ended in another state."}, "notes": ["A learned potential took the relaxation's first steps, and DFT finished it. No distortion of lower symmetry was looked for, except any that an order of spins or orbitals brings, so the crystal may be unstable against one.", "The values with spin–orbit coupling rest on a further run, with no atom moved. All the others leave it out.", "The hull is built from a list of measured and predicted phases of these elements, in the same method. Most of those were relaxed by a learned potential and then loosely by DFT, which in a few left the potential's cell as it was.", "A label such as Sr1 counts that element's sites, in the structure's order.", "The formation energy is relative to fcc Sr (ferromagnetic in r²SCAN, unlike the real metal; the moments lower that metal by about 8 meV per Sr atom), fcc Ca and grey Sn.", "Our list of phases has no other structure of this formula, so none was compared.", "r²SCAN puts grey tin, the reference for Sn, about 0.1 eV per atom too far below white tin, the metal (against the real difference in Mehl et al., arXiv:2010.07168). So a metal's formation energy can be about 0.1 eV too high for each Sn atom, as our fit to measured intermetallics also finds, with a wide scatter. That changes its energy above the hull only where elemental Sn is a competing phase."], "caution": "Some of these results are doubtful; see the notes after them.", "structure": {"cell": {"a": 13.31, "b": 5.12, "c": 12.116, "beta": 120.08}, "sites": [["Sr", "4i", 0.0187, 0, 0.1825], ["Sr", "4i", 0.1783, 0, 0.5929], ["Ca", "4i", 0.2879, 0, 0.1346], ["Sn", "4i", 0.3704, 0, 0.9253], ["Sn", "4i", 0.4701, 0, 0.6064]], "relaxed_in": "r²SCAN", "before_relaxation": {"source": "a calculated one from the Alexandria database", "space_group": "C2/m", "cell": {"a": 13.338, "b": 5.121, "c": 12.134, "beta": 119.76}, "sites": [["Sr", "4i", 0.0183, 0, 0.1814], ["Sr", "4i", 0.1813, 0, 0.5948], ["Ca", "4i", 0.2883, 0, 0.1344], ["Sn", "4i", 0.3698, 0, 0.9236], ["Sn", "4i", 0.4692, 0, 0.6058]]}}, "values": {"formation_energy_eV_per_atom": -0.712, "energy_above_hull_meV_per_atom": 91, "cohesive_energy_eV_per_atom": 3.15, "band_gap_eV": 0.0, "states_at_fermi_level_per_eV_per_atom": 0.22, "unenhanced_sommerfeld_coefficient_mJ_per_K2_per_mol_of_atoms": 0.52, "density_g_per_cm3": 4.21, "volume_Å3_per_atom": 35.73, "magnetic_order": "none", "formation_energy_with_spin_orbit_eV_per_atom": -0.714, "band_gap_with_spin_orbit_eV": 0.0, "states_at_fermi_level_with_spin_orbit_per_eV_per_atom": 0.22, "dimensions_of_bonding": 3, "is_polar": false, "nearest_neighbours_Å": {"Sn–Sn": 2.99, "Ca–Sn": 3.16, "Sr–Sn": 3.39}, "neighbours": {"Sr1": "6 Sn (2 at 3.52, 2 at 3.57 and 2 at 3.74 Å), 4 Ca (2 at 3.81, 1 at 3.91 and 1 at 3.96 Å) and 4 Sr (1 at 4.20, 1 at 4.32 and 2 at 4.39 Å)", "Sr2": "6 Sn at 3.39 to 3.83 Å, 2 Ca at 4.02 Å and 6 Sr at 4.11 to 4.42 Å", "Ca": "4 Sn (2 at 3.16, 1 at 3.18 and 1 at 3.23 Å), 6 Sr at 3.81 to 4.02 Å and 2 Ca at 3.86 Å", "Sn1": "1 Sn at 2.99 Å, 3 Ca (2 at 3.16 and 1 at 3.23 Å) and 5 Sr (2 at 3.52, 1 at 3.53 and 2 at 3.74 Å)", "Sn2": "1 Sn at 3.05 Å, 1 Ca at 3.18 Å and 7 Sr at 3.39 to 3.83 Å"}, "lowest_mixture_of_other_formulas": [{"formula": "SrCaSn", "space_group": "Pnma", "share_of_atoms": 0.6, "formation_energy_eV_per_atom": -0.808, "structure_is_from": "the Materials Project"}, {"formula": "SrSn", "space_group": "Cmcm", "share_of_atoms": 0.4, "formation_energy_eV_per_atom": -0.795, "structure_is_from": "the Materials Project"}], "energy_above_that_mixture_meV_per_atom": 91}, "notes_on_the_results": {"notes": ["The states at the Fermi level are averaged over about 0.1 eV. Its bands overlap so little that this average may be what gives it most of them, so they and the Sommerfeld coefficient are only rough.", "No moments survive from a start with parallel spins.", "It has no gap, as the valence and conduction bands overlap, by at least 0.18 eV.", "With spin–orbit coupling it has no gap, as the valence and conduction bands overlap by at least 0.19 eV. Without it there is none, as they overlap by at least 0.18 eV. The two overlaps come from different k-points, so a change in them needn't all be the coupling's."]}, "run_times": {"relaxation_and_ground_state": ["The learned potential PET-MAD, first guess at the structure, which DFT may not use (10 atoms): 12 s on 4 vCPUs (AMD EPYC).", "r²SCAN single point, 2 runs (10 atoms): 19 s (108 k-points, light settings) and 41 s (30 k-points, spin-polarised) on 4 vCPUs (Intel Xeon).", "r²SCAN single point (10 atoms, 108 k-points, spin-polarised, light settings): 18 s on 16 vCPUs (Intel Xeon).", "r²SCAN relaxation, 2 runs (10 atoms): 15 s (280 k-points, 2 steps) and 16 s (120 k-points, 6 steps) on 16 vCPUs (Intel Xeon).", "r²SCAN single point with band energies, 2 runs (10 atoms, 144 k-points): 23 s (bands at 31 k-points) and 26 s (bands at 218 k-points) on 16 vCPUs (Intel Xeon).", "r²SCAN single point with density of states (10 atoms, 81 k-points, 648-point k-mesh for the density of states): 11 s on 16 vCPUs (Intel Xeon).", "r²SCAN+SOC single point with density of states (10 atoms, 81 k-points, 648-point k-mesh for the density of states): 58 s on 16 vCPUs (Intel Xeon).", "r²SCAN+SOC single point with band energies (10 atoms, 81 k-points, bands at 12 k-points): 27 s on 16 vCPUs (Intel Xeon).", "Together these used 57 vCPU-minutes."]}}